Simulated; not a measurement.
{"formula": "Bi2NiGaO6", "space_group": "R3", "property": "dielectric response", "method": {"name": "r²SCAN+U (U = 2.4 eV on Ni) finite displacements for the vibrations and the Born charges, by forces and Berry phases, and HSE06 perturbation theory for the electronic permittivity, at 0 K, in its magnetic order and averaged over that order's domains", "program": "dft", "known_error": "In our tests of this method on magnetic insulators in which HSE06 gave a value, most of them with a U, the electronic permittivity was typically 5% from the measured one (12 crystals, whose mean errors reached 10%), and the static one typically 7% (15, many measured at room temperature, whose mean errors reached 21%)."}, "notes": ["Perturbation theory here doesn't take r²SCAN with spin, so the electronic permittivity is HSE06's, on the same structure.", "r²SCAN can greatly overstate the polar distortion of a salt of Pb or Bi, and the frequencies and the static permittivity may then be well off.", "The indices and the reflectance, at normal incidence, hold well below the gap and above the vibrations, and the polarisability is by Clausius and Mossotti's relation. A single permittivity is a mean over directions, and the single index and the reflectance follow from the mean electronic permittivity. The principal indices are listed lowest first, and the birefringence is their spread.", "Tensors have x along a and y in the plane of a and b, and a Born tensor is that of the atom at its site's listed position, with a row for each direction of the field. An element's sites are numbered in the structure's order.", "The listed frequencies are harmonic, at Γ and transverse, with each degenerate set given once. Stability away from Γ wasn't calculated.", "The static permittivity is for a cell that keeps its shape, so it leaves out any part from a piezoelectric strain.", "The values leave out spin–orbit coupling.", "The remaining notes are on the crystal's structure and ground state.", "In our tests on oxides of divalent Mn or Ni, the gap in r²SCAN with a U was mostly too narrow, by up to 1.8 eV.", "r²SCAN+U can choose the wrong magnetic order, or give one to a crystal that really has none."], "caution": "Some of these results are doubtful; see the notes after them.", "values": {"static_permittivity": 30.2, "electronic_permittivity": 7.23, "ionic_permittivity": 23.0, "refractive_index": 2.69, "principal_refractive_indices": [2.474, 2.791, 2.791], "birefringence": 0.317, "reflectance_below_the_gap": 0.21, "electronic_polarisability_Å3_per_formula_unit": 19.7, "static_permittivity_tensor": [[34.2, 0, 0], [0, 34.2, 0], [0, 0, 22.4]], "electronic_permittivity_tensor": [[7.79, 0, 0], [0, 7.79, 0], [0, 0, 6.12]], "born_charges_e": [{"site": "Bi1", "mean": 4.73, "tensor": [[4.75, 0.71, 0], [-0.71, 4.75, 0], [0, 0, 4.68]]}, {"site": "Bi2", "mean": 5.01, "tensor": [[5.17, -1.05, 0], [1.05, 5.17, 0], [0, 0, 4.69]]}, {"site": "Ni", "mean": 2.1, "tensor": [[2.16, 0.35, 0], [-0.35, 2.16, 0], [0, 0, 1.97]]}, {"site": "Ga", "mean": 3.26, "tensor": [[3.5, -0.99, 0], [0.99, 3.5, 0], [0, 0, 2.77]]}, {"site": "O1", "mean": -2.44, "tensor": [[-3.04, 0.32, 0.58], [-0.38, -1.97, 0.42], [0.42, 0.36, -2.32]]}, {"site": "O2", "mean": -2.59, "tensor": [[-2.8, -0.25, 0.44], [-0.2, -2.58, -0.21], [0.88, -0.04, -2.38]]}], "infrared_active_frequencies_cm-1": [100, 115, 161, 165, 232, 255, 271, 277, 296, 297, 340, 340, 375, 417, 474, 498, 521, 619], "permittivity_that_each_adds": [6.23, 0.15, 1.67, 3.63, 0.15, 0.0, 2.59, 2.47, 0.47, 4.28, 0.12, 0.64, 0.34, 0.05, 0.02, 0.0, 0.19, 0.01], "other_optical_frequencies_cm-1": [], "highest_polar_longitudinal_frequency_cm-1": 623}, "structure": {"cell": {"a": 5.507, "c": 13.96}, "sites": [["Bi", "3a", 0, 0, 0], ["Bi", "3a", 0, 0, 0.4935], ["Ni", "3a", 0, 0, 0.216], ["Ga", "3a", 0, 0, 0.7169], ["O", "9b", 0.0813, 0.7203, 0.2852], ["O", "9b", 0.0963, 0.3469, 0.7818]], "relaxed_in": "r²SCAN+U (U = 2.4 eV on Ni)", "starting_structure": "a calculated one from the Alexandria database"}, "ground_state": {"method": "r²SCAN+U", "program": "dft", "energy_above_hull_meV_per_atom": 91, "magnetic_order": "antiferromagnetic", "kind_of_order_is_decided_in_this_method": false}, "notes_on_the_results": {"notes": ["Of the 23.0 that the ions add to the mean permittivity, 6.23 comes from the vibration at 100 cm⁻¹ (kinetic energy 85% Bi), 4.28 from that at 297 cm⁻¹ (75% O and 21% Ni) and 3.63 from that at 165 cm⁻¹ (41% Bi, 28% Ni, 16% O and 15% Ga). The polar vibrations' mean frequency, weighted by what each adds and taken over inverse squares, is 155 cm⁻¹.", "The lowest optical vibration's kinetic energy is 85% Bi, and the highest one's 99% O.", "Where the gap without exact exchange is narrow or closed, as it is here, HSE06's electronic permittivity can be far off.", "Whether it has a gap depends on its magnetic state, since it is a metal in at least one other that was tried.", "For comparison, the crystal was relaxed again and calculated wholly in PBEsol, with a U of 6.2 eV on Ni. Its volume there is 0.1% smaller. Its gap on the k-mesh is then 0.15 eV. That gives a mean electronic permittivity of 12.55 and a static one of 32.7, with the lowest vibration at 104 cm⁻¹. That relaxation, and any run in PBEsol with phonons or Berry phases, count in this record's times, but not in its values.", "The remaining notes are on the crystal's structure and ground state.", "The magnetic order is undecided, since the states that were compared may fill their orbitals differently."]}, "run_times": {"this_property": ["r²SCAN+U finite-difference Γ-point phonons with their ground state (20 atoms, 168 k-points, spin-polarised): 25 min on 16 vCPUs (AMD EPYC).", "r²SCAN+U single point with Berry-phase polarisation, 61 runs (20 atoms, 196 k-points, spin-polarised): 30 to 75 s each on 16 vCPUs (AMD EPYC), summing to 46 min.", "HSE06 single point (20 atoms, 32 k-points, spin-polarised): 4.8 min on 16 vCPUs (AMD EPYC).", "HSE06 DFPT permittivity and Born charges with their ground state (20 atoms, 32 k-points, further k-points of its own for the field's response, spin-polarised): 23 min on 32 vCPUs (Intel Xeon).", "PBEsol+U single point, 4 runs (20 atoms, spin-polarised): from 13 s (24 k-points, light settings) to 30 s (32 k-points) on 4 vCPUs (AMD EPYC), summing to 83 s.", "PBEsol+U single point, 2 runs (20 atoms, spin-polarised): 32 s (192 k-points) and 37 s (168 k-points) on 16 vCPUs (AMD EPYC).", "PBEsol+U search for the lowest filling of the orbitals, 2 runs (20 atoms, 12 k-points, spin-polarised, light settings): 17 to 20 s each on 4 vCPUs (AMD EPYC).", "PBEsol+U relaxation (20 atoms, 90 k-points, spin-polarised, 7 steps): 54 s on 16 vCPUs (AMD EPYC).", "PBEsol+U single point with band energies, 2 runs (20 atoms, 168 k-points, spin-polarised): 47 s (bands at 74 k-points) and 78 s (bands at 286 k-points) on 16 vCPUs (AMD EPYC).", "PBEsol+U DFPT Γ-point phonons, permittivity and Born charges with their ground state (20 atoms, 168 k-points, further k-points of its own for the field's response, spin-polarised): 18 min on 16 vCPUs (AMD EPYC).", "Together these used 39 vCPU-hours."]}}